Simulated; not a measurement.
{"material": "amorphous SiO₂/largely crystalline HfO₂ with an oxide layer of 75% Sn and 25% Ga", "family": "dipole layers between amorphous silica and largely crystalline hafnia", "design": {"dopant": "Sn", "codopant": "Ga", "share": 25}, "added_cations_1e14_per_cm2": {"Ga": 1.81, "Sn": 5.44}, "method": "Learned potentials made this structure. NEP89 quenched the two films, and PET-MAD relaxed them, and then, with every mass set to 25 u, melted the middle of the stack at 5000 K, held it at 3200 K for 4.5 ps, cooled it to 1400 K in 9 ps and then to 100 K, and relaxed it. r²SCAN at 500 eV (PAW, Γ point, dipole correction) then relaxed it for up to 12 steps, towards 0.12 eV/Å. Atoms tagged 0 stayed where the potentials put them, and those tagged 2 moved as one body. The undoped stacks' and crystalline oxides' values were calculated beforehand in the DFT code, with the same PAW files. A threshold shift is the vacuum step of a blank, which is the same stack with a layer of HfO₂, less this stack's.", "check_against_measurements": "This method missed its check: for six elements, differences between mean shifts were 0.32 V off, where 0.25 was allowed and predicting no change gives 0.44. That supports a large change's direction, and not its size. The other quantities are unchecked. No measured shift was compared for Ga. No measured shift was compared for Sn.", "limits": "There is no silicon channel, gate metal or fixed charge, and the layer was put at the interface by hand. The potentials have no explicit long-range electrostatics. PET-MAD's energies favour large dipoles more than r²SCAN's do, so it probably exaggerates differences between layers. The slab's free faces can set its gap. The melt's height is fixed by an assumed volume for each oxide, which the added thickness mostly repeats.", "note": "This is one small glass. Its step scatters from glass to glass by 0.6 to 1.2 V, depending on the layer, so only the mean of many is a prediction. A state's shares are as the DFT code divides it among the atoms, and another division would give other shares.", "zero_of_the_shifts": "The blank only adds HfO₂ to HfO₂, which should shift nothing, yet its vacuum step lies 0.26 ± 0.05 V from that of the stack with no layer, for an unknown cause. So the zero of these shifts is unsure by about that much, and those from the blank were mostly more negative than the measured ones.", "threshold_shift_of_all_cells_V": {"mean": 0.114, "standard_error": 0.069, "cells": 120, "mean_from_the_stack_with_no_layer": 0.375}, "r2SCAN": {"vacuum_step_hafnia_less_silica_eV": -1.359, "slab_gap_eV": 2.767, "highest_filled_state_shares": {"O": 0.95, "Si": 0.0, "Hf": 0.05, "Sn": 0.0, "Ga": 0.0}, "lowest_empty_state_shares": {"O": 0.57, "Si": 0.0, "Hf": 0.04, "Sn": 0.38, "Ga": 0.01}, "threshold_shift_V": 0.129, "largest_force_left_eV_per_angstrom": 0.085, "dopants": {"Ga": {"effective_coordination_number": 3.96, "oxygen_bond_angstrom": 1.839, "share_of_its_oxygens_on_Si": 0.0, "share_of_its_oxygens_on_Hf": 0.75}, "Sn": {"effective_coordination_number": 4.71, "oxygen_bond_angstrom": 2.02, "share_of_its_oxygens_on_Si": 0.1, "share_of_its_oxygens_on_Hf": 0.57}}, "Si_O_Si_bridges": 47, "oxygens_on_one_Si": 2, "O_O_bonds": 0}, "structure_from_the_learned_potentials": {"cell_angstrom": [10.5, 10.5, 29.0], "elements": "O Si O O Si Si O O O O O Si O Si O Si O O Si O O O O Si Si O Si O Si O Si O O O Si Si O O Si O O O Si O Si O Si Si Si O O O Si Si O O O Si O O O O O O O Si O O O O O O O O O Hf Hf O O O O O O O O Hf O O O O O O O Hf O O O O O O Hf Hf O O O O Hf O Hf Hf O O O Hf Hf O O O O Hf O O O Hf O Hf O O O Hf Hf Hf O Hf O Hf O Hf Hf Hf Hf O O Hf O Sn Sn O O O Sn O O O O Sn O O O O O O Ga Sn Ga Sn O", "tags": "10000011001001100010110110111100101010111001000100110000111000100000101021221112222212211222121221111221111112211112122111212222222222111122111111111111111111111111111", "positions_angstrom": [[9.015, 9.479, 9.576], [5.124, 1.172, 6.099], [5.323, 3.706, 8.437], [8.865, 1.651, 5.802], [7.66, 2.62, 6.32], [10.136, 1.412, 6.772], [7.74, 1.472, 12.246], [3.539, 0.29, 10.398], [8.237, 4.099, 6.068], [4.528, 6.225, 8.443], [2.691, 9.023, 16.703], [8.641, 9.618, 7.928], [7.549, 8.554, 5.077], [3.581, 0.928, 11.905], [3.104, 2.471, 11.769], [0.167, 6.698, 8.463], [8.772, 8.165, 7.226], [3.753, 8.69, 8.904], [2.729, 9.929, 9.302], [9.89, 0.076, 7.65], [9.955, 4.362, 10.06], [5.135, 1.038, 12.361], [0.75, 8.021, 7.666], [9.483, 7.155, 11.374], [10.3, 9.683, 10.674], [2.434, 0.303, 7.962], [6.609, 8.216, 10.968], [7.885, 7.325, 11.382], [2.331, 3.453, 10.779], [3.282, 4.299, 9.8], [5.025, 7.752, 8.487], [9.002, 6.321, 5.258], [6.209, 1.71, 10.115], [10.246, 2.674, 7.8], [9.214, 1.754, 11.653], [6.013, 2.256, 8.633], [10.141, 8.54, 11.843], [3.163, 4.462, 7.039], [10.271, 2.912, 9.378], [1.482, 4.482, 11.712], [6.757, 9.797, 11.201], [3.552, 1.296, 5.718], [1.809, 5.321, 6.737], [0.759, 5.142, 16.412], [9.44, 5.14, 6.286], [1.423, 5.681, 8.29], [2.34, 0.419, 6.352], [10.37, 4.458, 11.65], [8.935, 7.883, 5.618], [7.305, 10.165, 7.204], [1.262, 9.578, 9.958], [9.78, 3.111, 12.369], [4.047, 4.688, 8.431], [1.264, 8.144, 6.117], [5.156, 1.198, 7.736], [0.493, 4.634, 6.017], [6.31, 7.949, 9.418], [6.448, 0.858, 11.478], [9.121, 1.994, 10.043], [9.471, 5.82, 7.764], [0.996, 1.225, 5.947], [10.416, 8.448, 5.214], [9.793, 5.837, 12.275], [2.024, 6.709, 5.871], [6.22, 2.295, 5.608], [6.49, 9.203, 6.156], [7.465, 2.416, 7.925], [5.609, 8.139, 7.011], [10.206, 6.994, 9.937], [2.268, 9.375, 5.83], [1.279, 2.561, 9.891], [5.518, 10.246, 5.421], [4.392, 4.996, 23.873], [3.358, 8.261, 14.454], [6.876, 10.245, 22.106], [8.351, 3.246, 23.492], [7.017, 4.919, 17.997], [3.636, 1.268, 15.352], [8.092, 2.909, 18.01], [1.626, 3.242, 22.107], [4.394, 8.494, 23.87], [6.873, 3.246, 22.11], [9.599, 3.254, 21.905], [4.394, 1.495, 23.87], [5.297, 6.608, 15.135], [5.761, 4.996, 22.4], [4.352, 10.247, 21.913], [0.121, 8.198, 16.324], [8.226, 1.52, 20.125], [1.626, 6.742, 22.109], [1.952, 1.49, 23.92], [9.646, 1.498, 23.859], [5.64, 3.316, 18.403], [0.513, 4.993, 22.392], [8.247, 8.323, 20.072], [7.206, 8.497, 23.921], [1.951, 4.99, 23.922], [0.175, 1.409, 20.27], [0.256, 8.557, 20.164], [7.524, 10.158, 18.545], [9.228, 10.173, 19.841], [0.516, 8.491, 22.389], [4.348, 6.748, 21.914], [2.934, 5.015, 19.849], [8.095, 9.097, 16.022], [0.379, 6.671, 18.362], [9.826, 6.414, 16.556], [4.73, 0.753, 18.178], [6.708, 1.468, 18.753], [0.516, 1.492, 22.389], [7.207, 1.494, 23.92], [2.124, 0.068, 18.643], [3.02, 8.416, 19.516], [6.83, 8.257, 18.545], [1.626, 4.85, 18.206], [1.952, 8.494, 23.92], [2.967, 1.76, 20.224], [6.875, 6.745, 22.11], [1.629, 10.243, 22.104], [1.341, 8.723, 18.231], [3.082, 6.417, 17.738], [0.757, 0.102, 14.919], [9.645, 4.998, 23.866], [9.437, 3.186, 19.772], [9.646, 8.494, 23.861], [8.352, 6.744, 23.493], [4.346, 3.251, 21.915], [9.599, 6.746, 21.905], [7.204, 4.995, 23.923], [3.097, 3.241, 23.499], [8.352, 10.244, 23.49], [5.764, 1.495, 22.398], [9.602, 10.246, 21.905], [3.099, 10.242, 23.496], [8.23, 4.918, 19.63], [4.197, 3.384, 19.852], [6.499, 1.21, 16.499], [4.187, 6.672, 19.711], [3.098, 6.741, 23.499], [5.764, 8.496, 22.398], [3.857, 10.405, 19.764], [5.451, 5.028, 20.331], [0.477, 3.114, 18.387], [9.469, 6.674, 19.845], [3.07, 3.218, 17.88], [4.566, 2.295, 16.693], [2.627, 10.146, 14.861], [8.283, 6.816, 17.981], [5.961, 3.67, 15.94], [5.502, 8.464, 20.09], [4.034, 7.534, 16.392], [2.772, 10.497, 12.904], [5.978, 9.654, 14.14], [10.211, 10.128, 18.034], [8.295, 4.873, 16.315], [9.749, 10.139, 16.016], [5.527, 8.827, 17.004], [0.222, 4.938, 20.227], [10.198, 0.479, 11.66], [5.348, 7.61, 11.808], [9.083, 1.504, 15.399], [5.49, 1.499, 20.363], [6.492, 9.957, 15.832], [5.174, 7.957, 13.692], [1.55, 1.737, 19.021], [7.812, 2.829, 15.933], [5.672, 6.482, 18.217]]}, "structure_after_r2SCAN": {"cell_angstrom": [10.5, 10.5, 29.0], "elements": "O Si O O Si Si O O O O O Si O Si O Si O O Si O O O O Si Si O Si O Si O Si O O O Si Si O O Si O O O Si O Si O Si Si Si O O O Si Si O O O Si O O O O O O O Si O O O O O O O O O Hf Hf O O O O O O O O Hf O O O O O O O Hf O O O O O O Hf Hf O O O O Hf O Hf Hf O O O Hf Hf O O O O Hf O O O Hf O Hf O O O Hf Hf Hf O Hf O Hf O Hf Hf Hf Hf O O Hf O Sn Sn O O O Sn O O O O Sn O O O O O O Ga Sn Ga Sn O", "tags": "10000011001001100010110110111100101010111001000100110000111000100000101021221112222212211222121221111221111112211112122111212222222222111122111111111111111111111111111", "positions_angstrom": [[8.999, 9.483, 9.579], [5.124, 1.172, 6.099], [5.323, 3.706, 8.437], [8.865, 1.651, 5.802], [7.66, 2.62, 6.32], [10.136, 1.412, 6.772], [7.729, 1.461, 12.24], [3.514, 0.279, 10.42], [8.237, 4.099, 6.068], [4.528, 6.225, 8.443], [2.5, 9.026, 16.754], [8.641, 9.618, 7.928], [7.549, 8.554, 5.077], [3.55, 0.926, 11.924], [3.077, 2.47, 11.781], [0.167, 6.698, 8.463], [8.772, 8.165, 7.226], [3.753, 8.69, 8.904], [2.724, 9.923, 9.302], [9.89, 0.076, 7.65], [9.943, 4.357, 10.053], [5.112, 1.056, 12.364], [0.75, 8.021, 7.666], [9.457, 7.156, 11.366], [10.293, 9.675, 10.663], [2.434, 0.303, 7.962], [6.564, 8.205, 11.018], [7.859, 7.332, 11.412], [2.32, 3.453, 10.776], [3.281, 4.294, 9.802], [5.025, 7.752, 8.487], [9.002, 6.321, 5.258], [6.197, 1.692, 10.111], [10.246, 2.674, 7.8], [9.202, 1.747, 11.644], [6.013, 2.256, 8.633], [10.134, 8.531, 11.834], [3.163, 4.462, 7.039], [10.262, 2.908, 9.377], [1.468, 4.492, 11.702], [6.714, 9.783, 11.261], [3.552, 1.296, 5.718], [1.809, 5.321, 6.737], [0.534, 5.11, 16.256], [9.44, 5.14, 6.286], [1.423, 5.681, 8.29], [2.34, 0.419, 6.352], [10.355, 4.456, 11.641], [8.935, 7.883, 5.618], [7.305, 10.165, 7.204], [1.256, 9.558, 9.95], [9.774, 3.104, 12.356], [4.047, 4.688, 8.431], [1.264, 8.144, 6.117], [5.156, 1.198, 7.736], [0.493, 4.634, 6.017], [6.277, 7.943, 9.463], [6.423, 0.857, 11.484], [9.107, 1.994, 10.037], [9.471, 5.82, 7.764], [0.996, 1.225, 5.947], [10.416, 8.448, 5.214], [9.767, 5.831, 12.256], [2.024, 6.709, 5.871], [6.22, 2.295, 5.608], [6.49, 9.203, 6.156], [7.465, 2.416, 7.925], [5.609, 8.139, 7.011], [10.175, 6.992, 9.929], [2.268, 9.375, 5.83], [1.267, 2.562, 9.895], [5.518, 10.246, 5.421], [3.976, 4.889, 23.971], [3.07, 8.179, 14.448], [6.461, 10.138, 22.204], [7.936, 3.138, 23.59], [6.71, 4.838, 17.971], [3.394, 1.304, 15.379], [7.866, 2.782, 18.098], [1.211, 3.135, 22.205], [3.979, 8.387, 23.968], [6.458, 3.139, 22.208], [9.183, 3.147, 22.003], [3.979, 1.388, 23.968], [5.082, 6.6, 15.157], [5.346, 4.889, 22.498], [3.936, 10.14, 22.011], [-0.091, 8.142, 16.472], [7.889, 1.416, 20.227], [1.211, 6.635, 22.207], [1.536, 1.383, 24.018], [9.231, 1.39, 23.957], [5.402, 3.214, 18.558], [0.098, 4.886, 22.49], [7.914, 8.213, 20.193], [6.79, 8.39, 24.019], [1.536, 4.883, 24.02], [-0.191, 1.301, 20.36], [-0.086, 8.438, 20.173], [7.23, 10.031, 18.594], [8.898, 10.061, 19.908], [0.101, 8.384, 22.488], [3.932, 6.64, 22.012], [2.553, 4.916, 19.783], [7.948, 9.089, 15.801], [0.101, 6.417, 18.412], [9.587, 6.351, 16.631], [4.452, 0.649, 18.209], [6.429, 1.365, 18.86], [0.101, 1.384, 22.487], [6.792, 1.387, 24.018], [1.81, -0.044, 18.744], [2.692, 8.301, 19.567], [6.504, 8.132, 18.723], [1.528, 4.708, 17.923], [1.536, 8.386, 24.018], [2.632, 1.703, 20.211], [6.46, 6.638, 22.208], [1.214, 10.136, 22.202], [1.059, 8.629, 18.282], [2.823, 6.382, 17.689], [0.589, -0.037, 14.902], [9.229, 4.891, 23.964], [9.119, 3.145, 19.866], [9.231, 8.387, 23.959], [7.937, 6.636, 23.592], [3.931, 3.144, 22.013], [9.184, 6.639, 22.003], [6.789, 4.888, 24.021], [2.682, 3.134, 23.597], [7.937, 10.137, 23.588], [5.348, 1.388, 22.496], [9.187, 10.139, 22.003], [2.683, 10.134, 23.594], [7.858, 4.823, 19.646], [3.864, 3.316, 19.923], [6.309, 1.141, 16.548], [3.815, 6.563, 19.793], [2.683, 6.634, 23.597], [5.349, 8.389, 22.496], [3.561, 10.329, 19.825], [5.028, 4.939, 20.452], [0.273, 3.102, 18.523], [9.161, 6.54, 19.91], [2.945, 3.238, 17.75], [4.405, 2.197, 16.748], [2.489, 10.124, 14.874], [7.98, 6.765, 18.026], [5.827, 3.635, 16.148], [5.131, 8.383, 20.204], [3.813, 7.535, 16.407], [2.734, 10.502, 12.926], [5.493, 9.67, 14.312], [9.921, 10.096, 18.09], [8.125, 4.777, 16.392], [9.588, 10.1, 16.05], [5.364, 8.72, 17.074], [-0.265, 4.846, 20.443], [10.192, 0.478, 11.641], [5.304, 7.595, 11.857], [8.995, 1.494, 15.494], [5.134, 1.348, 20.438], [6.315, 9.866, 15.909], [4.904, 7.93, 13.704], [1.146, 1.592, 19.127], [7.672, 2.747, 16.054], [5.366, 6.369, 18.341]]}, "run_times": ["melt and quench of 2 cells with the learned potential PET-MAD, 64 runs (167 atoms): 2,105 to 6,058 s each on 4 vCPUs (AMD EPYC, Intel Xeon).", "r²SCAN relaxation, 128 runs (167 atoms): 113 to 1,350 s each on 16 vCPUs (AMD EPYC, Intel Xeon).", "HSE06 single point, 4 runs (167 atoms): 551 to 1,048 s each on 16 vCPUs (Intel Xeon)."]}